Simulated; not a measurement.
{"material": "amorphous La₀.₇Zr₀.₃O₁.₆₅ on monolayer WS₂", "family": "amorphous insulators on monolayer channels", "design": {"channel": "WS2", "host": "La", "guest": "Zr", "share": 0.3, "nitrogen": 0}, "what": "one periodic stack of partly crystallised La₀.₇Zr₀.₃O₁.₆₅ and monolayer WS₂, with two interfaces", "formula": "La28W12Zr12H8O70S24", "method": "A stack is periodic, with one perfect trigonal prismatic sheet of 12 formula units between the two faces of a film of the insulator. The film was melted and quenched alone by the learned potential PET-MAD, with every mass set to 25 u, and four hydrogens on each face, which extra anions balance (two H₂O in an oxide). Restraints kept it within 21 Å, the anions apart, and each hydrogen on an anion near its face. That potential, with D3's dispersion, laid the sheet on the film and set the stack's height. Then r²SCAN+rVV10 relaxed its atoms for up to about eight steps at Γ, and r²SCAN at one other k-point lined up the sheet and the film's middle by the potentials at their atoms. The insulator's edges are medians over 6 cells of the glass alone, which PET-MAD quenched and r²SCAN relaxed. They are from PBE0 with 1/ε∞ of exact exchange, in one snapshot of PET-MAD's zero-point and 300 K vibrations. The sheet is cut from the 2H crystal, as r²SCAN+rVV10 relaxes that. Its edges are the free sheet's in HSE06, each moved as spin–orbit coupling moves r²SCAN's. The code is our DFT code, but for the crystal, the spin–orbit shifts and the glass's ε∞, which are VASP's.", "check_against_measurements": {"summary": "This method failed its check, against 20 barriers for holes by photoemission on MoS₂ and WS₂ of one or more layers. A change of insulator was 1.31 eV off (root mean square), where 0.5 was allowed and predicting no change gives 1.28. The values were 1.0 eV off, and the worst, one each of TiO₂ and ZnO, 2.5 eV. Three changes of channel on silica were 0.95 eV off, against 0.57. Six conduction edges by internal photoemission were from 0.4 eV too low to 1.4 eV too high. These figures are from before hydrogen was tethered to the anions in the melt. The channel's gap, which the barrier for electrons subtracts, is unchecked, as are the density, the permittivity and the bonds.", "properties": {}}, "caveats": ["The barriers rest on the dipoles of the film's faces, which the potential and the assumed amount of hydrogen set, and the standard errors leave that out. The potential feels no long-range field, and nothing keeps a film unpolarised. So a stack's barriers are for the film's middle, between faces whose own can differ by 2 eV. An insulator that is grown on a sheet may meet it quite differently, and its screening of the sheet's gap isn't included.", "A stack has a gap if r²SCAN gives it over 0.3 eV at its one k-point. The others are averaged in, and the mean is unsound if they are the majority.", "By our own rule, a cell is partly crystallised if its cations' strongest Bragg peak is over half a perfect crystal's. Glassy ones have 0.15 to 0.4 of it, and some lie between.", "The hybrid's gaps of these glasses can miss those of real films by about 2 eV either way. Silica's is 9.9 eV against a measured 8.9 (Afanas'ev and Stesmans, 2000).", "The quick quench leaves defects in some films, such as molecules of water, or silicon with under four anions."], "caution": "Some of these results are doubtful; see the notes after them.", "this_stack": {"electron_barrier_ev": 3.336, "hole_barrier_ev": 0.034, "r2scan_gap_at_one_k_point_ev": 1.287}, "mean_of_all_stacks": {"electron_barrier_ev": 3.221, "hole_barrier_ev": 0.154, "percent_with_a_gap": 100.0}, "partly_crystallised": true, "strongest_bragg_peak_of_the_cations": 0.515, "closest_pair_across_without_hydrogen": {"atoms": "S–O", "angstrom": 2.77}, "hydrogens_on_no_anion": 0, "oxygens_with_two_or_more_hydrogens": 0, "quench_ps": 15.9, "structure_from_learned_potential": {"lattice_angstrom": [[10.97, 0.0, 0.0], [-5.485, 9.5, 0.0], [0.0, 0.0, 25.314]], "sites_fractional": [["W", 0.19, 0.6761, 0.0584], ["S", 0.8584, 0.3443, 0.994], ["S", 0.8571, 0.3433, 0.1179], ["W", 0.3566, 0.011, 0.0572], ["S", 0.0241, 0.6766, 0.9961], ["S", 0.0227, 0.6766, 0.1192], ["W", 0.1891, 0.1747, 0.0555], ["S", 0.8574, 0.8435, 0.9947], ["S", 0.8567, 0.8438, 0.118], ["W", 0.3572, 0.5104, 0.0562], ["S", 0.0233, 0.1773, 0.9941], ["S", 0.0245, 0.1769, 0.1178], ["W", 0.5256, 0.8436, 0.0577], ["S", 0.1917, 0.5129, 0.9953], ["S", 0.1916, 0.5093, 0.1191], ["W", 0.5241, 0.3434, 0.0549], ["S", 0.1899, 0.0075, 0.9944], ["S", 0.1895, 0.0103, 0.1182], ["W", 0.6898, 0.677, 0.0562], ["S", 0.3565, 0.3437, 0.9938], ["S", 0.3562, 0.3398, 0.1157], ["W", 0.8575, 0.0106, 0.0564], ["S", 0.5235, 0.6772, 0.9949], ["S", 0.5243, 0.6764, 0.1182], ["W", 0.6921, 0.1773, 0.0558], ["S", 0.3593, 0.8441, 0.9981], ["S", 0.3582, 0.8455, 0.1196], ["W", 0.8573, 0.5097, 0.0565], ["S", 0.5228, 0.1752, 0.9945], ["S", 0.5264, 0.1785, 0.1168], ["W", 0.0236, 0.8429, 0.0569], ["S", 0.6911, 0.5109, 0.9941], ["S", 0.6897, 0.51, 0.117], ["W", 0.025, 0.3444, 0.0564], ["S", 0.6894, 0.0086, 0.9952], ["S", 0.6924, 0.0124, 0.1185], ["O", 0.9539, 0.1359, 0.2793], ["La", 0.887, 0.3019, 0.8373], ["Zr", 0.6013, 0.7977, 0.5363], ["O", 0.8258, 0.1743, 0.3585], ["Zr", 0.1213, 0.664, 0.3054], ["O", 0.6346, 0.2181, 0.2781], ["O", 0.3624, 0.4475, 0.425], ["O", 0.0689, 0.2509, 0.8112], ["O", 0.522, 0.7072, 0.357], ["O", 0.4645, 0.0563, 0.6438], ["O", 0.123, 0.4816, 0.3195], ["La", 0.8367, 0.1053, 0.4555], ["O", 0.5096, 0.2245, 0.744], ["La", 0.0086, 0.5395, 0.4312], ["O", 0.7347, 0.0895, 0.6206], ["O", 0.9404, 0.6937, 0.7158], ["O", 0.9151, 0.2468, 0.5266], ["La", 0.3793, 0.5903, 0.2833], ["La", 0.1985, 0.3656, 0.4951], ["O", 0.583, 0.4757, 0.3086], ["O", 0.0471, 0.3411, 0.4222], ["O", 0.81, 0.126, 0.769], ["O", 0.9973, 0.0817, 0.3845], ["La", 0.0853, 0.0927, 0.8655], ["O", 0.0812, 0.8259, 0.545], ["La", 0.4178, 0.9364, 0.4335], ["O", 0.5832, 0.9268, 0.7167], ["O", 0.1761, 0.072, 0.6033], ["Zr", 0.5318, 0.654, 0.4308], ["O", 0.928, 0.7094, 0.4126], ["O", 0.2307, 0.9847, 0.4472], ["O", 0.1441, 0.6803, 0.6373], ["O", 0.9331, 0.0017, 0.6755], ["O", 0.825, 0.0478, 0.8736], ["O", 0.9775, 0.2975, 0.6848], ["O", 0.2908, 0.6043, 0.723], ["O", 0.215, 0.2841, 0.7174], ["O", 0.1852, 0.9521, 0.7102], ["La", 0.7041, 0.1954, 0.7028], ["O", 0.4702, 0.2221, 0.384], ["Zr", 0.2318, 0.0632, 0.524], ["O", 0.2578, 0.3211, 0.3254], ["O", 0.6046, 0.6149, 0.5159], ["Zr", 0.9978, 0.1549, 0.7358], ["O", 0.1126, 0.5478, 0.5103], ["O", 0.1867, 0.7381, 0.3779], ["O", 0.1838, 0.8961, 0.2928], ["O", 0.483, 0.4295, 0.6595], ["La", 0.2984, 0.4391, 0.7993], ["O", 0.3871, 0.267, 0.5186], ["O", 0.1618, 0.378, 0.5859], ["O", 0.765, 0.6756, 0.6346], ["La", 0.9194, 0.418, 0.5757], ["La", 0.6114, 0.3403, 0.4696], ["O", 0.4731, 0.7429, 0.6011], ["O", 0.7811, 0.4161, 0.3877], ["O", 0.1966, 0.7576, 0.8979], ["La", 0.0183, 0.8298, 0.6375], ["O", 0.6533, 0.2306, 0.873], ["O", 0.6369, 0.1524, 0.4385], ["La", 0.6366, 0.8741, 0.8014], ["O", 0.1829, 0.9665, 0.8333], ["La", 0.6905, 0.8374, 0.664], ["La", 0.0338, 0.5314, 0.7224], ["O", 0.585, 0.8456, 0.2517], ["Zr", 0.435, 0.3728, 0.3654], ["La", 0.3513, 0.8516, 0.707], ["O", 0.9729, 0.9828, 0.7832], ["Zr", 0.7811, 0.6007, 0.3494], ["O", 0.4413, 0.4859, 0.2189], ["O", 0.4332, 0.9149, 0.8044], ["O", 0.8241, 0.3927, 0.7667], ["O", 0.3832, 0.9875, 0.5326], ["O", 0.2836, 0.7224, 0.2562], ["O", 0.8686, 0.6801, 0.8145], ["O", 0.6579, 0.2783, 0.5557], ["La", 0.0851, 0.9344, 0.3746], ["O", 0.5267, 0.9917, 0.3477], ["La", 0.6313, 0.4744, 0.5916], ["O", 0.0756, 0.1108, 0.5053], ["La", 0.2528, 0.7454, 0.5563], ["La", 0.3057, 0.4887, 0.6537], ["Zr", 0.0482, 0.8467, 0.775], ["O", 0.3178, 0.2644, 0.8467], ["O", 0.8428, 0.7998, 0.33], ["La", 0.5582, 0.344, 0.2271], ["O", 0.7171, 0.8408, 0.4491], ["La", 0.4289, 0.1322, 0.8263], ["O", 0.8326, 0.5249, 0.5097], ["La", 0.9775, 0.1309, 0.5945], ["La", 0.7428, 0.9347, 0.3266], ["O", 0.1665, 0.7443, 0.7716], ["Zr", 0.2702, 0.7194, 0.8336], ["La", 0.4374, 0.9796, 0.2591], ["O", 0.4244, 0.7233, 0.4791], ["O", 0.9162, 0.5907, 0.298], ["O", 0.7778, 0.4193, 0.652], ["O", 0.624, 0.9838, 0.5164], ["Zr", 0.0542, 0.2716, 0.3464], ["Zr", 0.5773, 0.0815, 0.5759], ["O", 0.6464, 0.7079, 0.7424], ["O", 0.3858, 0.1373, 0.2264], ["O", 0.4246, 0.67, 0.8371], ["La", 0.8682, 0.754, 0.4968], ["Zr", 0.6662, 0.2132, 0.3554], ["O", 0.6233, 0.5329, 0.4101], ["O", 0.8016, 0.8866, 0.5631], ["O", 0.1244, 0.5097, 0.8191], ["La", 0.34, 0.1771, 0.6771], ["La", 0.7107, 0.5362, 0.7308], ["H", 0.0036, 0.1422, 0.2472], ["H", 0.3881, 0.4633, 0.1865], ["H", 0.161, 0.9325, 0.262], ["H", 0.6181, 0.8405, 0.2169], ["H", 0.786, 0.0281, 0.9089], ["H", 0.6436, 0.2229, 0.9109], ["H", 0.8559, 0.6655, 0.8518], ["H", 0.232, 0.7729, 0.9333]]}, "structure_after_r2scan": {"lattice_angstrom": [[10.97, 0.0, 0.0], [-5.485, 9.5, 0.0], [0.0, 0.0, 25.314]], "sites_fractional": [["W", 0.2164, 0.6529, 0.0603], ["S", 0.8827, 0.3188, 0.9971], ["S", 0.8841, 0.3183, 0.1217], ["W", 0.3822, 0.9856, 0.0604], ["S", 0.0476, 0.6496, 0.9984], ["S", 0.0491, 0.6524, 0.1221], ["W", 0.216, 0.1495, 0.0585], ["S", 0.883, 0.819, 0.997], ["S", 0.8832, 0.8188, 0.1213], ["W", 0.3832, 0.4858, 0.0588], ["S", 0.0493, 0.1515, 0.9969], ["S", 0.0509, 0.1524, 0.1209], ["W", 0.551, 0.8193, 0.0611], ["S", 0.2168, 0.4875, 0.9972], ["S", 0.2157, 0.4847, 0.121], ["W", 0.5494, 0.3186, 0.0589], ["S", 0.2169, 0.9831, 0.9965], ["S", 0.2148, 0.9846, 0.1219], ["W", 0.716, 0.6527, 0.0592], ["S", 0.3831, 0.3185, 0.9965], ["S", 0.3803, 0.3161, 0.1195], ["W", 0.8833, 0.9853, 0.0594], ["S", 0.5499, 0.6541, 0.9975], ["S", 0.5496, 0.6508, 0.1217], ["W", 0.7171, 0.1525, 0.0597], ["S", 0.3871, 0.8206, 0.9998], ["S", 0.383, 0.8197, 0.123], ["W", 0.8826, 0.4845, 0.06], ["S", 0.5485, 0.1506, 0.998], ["S", 0.5509, 0.153, 0.1217], ["W", 0.0496, 0.8183, 0.0591], ["S", 0.7168, 0.4857, 0.9973], ["S", 0.716, 0.4862, 0.1212], ["W", 0.05, 0.3191, 0.0589], ["S", 0.7151, 0.9842, 0.9985], ["S", 0.7189, 0.9873, 0.1223], ["O", 0.9426, 0.1444, 0.2712], ["La", 0.8935, 0.3203, 0.8355], ["Zr", 0.5983, 0.8137, 0.5345], ["O", 0.8099, 0.1801, 0.3512], ["Zr", 0.1022, 0.6637, 0.3011], ["O", 0.6064, 0.2235, 0.2761], ["O", 0.3444, 0.468, 0.4193], ["O", 0.0729, 0.2707, 0.8102], ["O", 0.5211, 0.7284, 0.358], ["O", 0.4674, 0.0677, 0.6467], ["O", 0.1097, 0.4845, 0.3149], ["La", 0.8264, 0.109, 0.4504], ["O", 0.5193, 0.2539, 0.7436], ["La", 0.9953, 0.5407, 0.4274], ["O", 0.7508, 0.1392, 0.6163], ["O", 0.9408, 0.7098, 0.718], ["O", 0.9171, 0.2566, 0.5188], ["La", 0.3671, 0.5986, 0.2884], ["La", 0.1823, 0.3674, 0.4916], ["O", 0.5586, 0.4826, 0.3077], ["O", 0.0325, 0.342, 0.4161], ["O", 0.8167, 0.143, 0.768], ["O", 0.9764, 0.0793, 0.3773], ["La", 0.0893, 0.1089, 0.8632], ["O", 0.0716, 0.8332, 0.5464], ["La", 0.4007, 0.9371, 0.4305], ["O", 0.5878, 0.9428, 0.7169], ["O", 0.1759, 0.0877, 0.6011], ["Zr", 0.523, 0.663, 0.431], ["O", 0.91, 0.7099, 0.41], ["O", 0.2081, 0.971, 0.4459], ["O", 0.1444, 0.6991, 0.6386], ["O", 0.9253, 0.0134, 0.6747], ["O", 0.8346, 0.0683, 0.8758], ["O", 0.0011, 0.3214, 0.6855], ["O", 0.2868, 0.6109, 0.7245], ["O", 0.2188, 0.2859, 0.7206], ["O", 0.189, 0.9643, 0.7121], ["La", 0.7059, 0.2107, 0.702], ["O", 0.4516, 0.2231, 0.3822], ["Zr", 0.2184, 0.0644, 0.5211], ["O", 0.2422, 0.3194, 0.3232], ["O", 0.5916, 0.6223, 0.5168], ["Zr", 0.0012, 0.1662, 0.7352], ["O", 0.1039, 0.5577, 0.5055], ["O", 0.1713, 0.7393, 0.3726], ["O", 0.166, 0.8974, 0.2881], ["O", 0.4703, 0.4367, 0.6548], ["La", 0.3004, 0.4637, 0.8028], ["O", 0.363, 0.267, 0.5054], ["O", 0.1497, 0.3878, 0.5818], ["O", 0.758, 0.6806, 0.6414], ["La", 0.9043, 0.4124, 0.5731], ["La", 0.5959, 0.3407, 0.4686], ["O", 0.4805, 0.7981, 0.599], ["O", 0.7631, 0.4177, 0.3853], ["O", 0.2277, 0.789, 0.9107], ["La", 0.0152, 0.8424, 0.6387], ["O", 0.6545, 0.2363, 0.8737], ["O", 0.6212, 0.1529, 0.4344], ["La", 0.6396, 0.8927, 0.8014], ["O", 0.1872, 0.9741, 0.8372], ["La", 0.6815, 0.8396, 0.665], ["La", 0.0296, 0.5474, 0.7178], ["O", 0.5674, 0.8488, 0.2481], ["Zr", 0.4164, 0.3757, 0.3664], ["La", 0.3515, 0.8586, 0.7069], ["O", 0.9824, 0.0, 0.7837], ["Zr", 0.7628, 0.6023, 0.3483], ["O", 0.4007, 0.4799, 0.2175], ["O", 0.4352, 0.9352, 0.8042], ["O", 0.8285, 0.4106, 0.7671], ["O", 0.3759, 0.9955, 0.5306], ["O", 0.2671, 0.7226, 0.2523], ["O", 0.8697, 0.701, 0.8176], ["O", 0.6346, 0.2803, 0.5565], ["La", 0.0683, 0.933, 0.3718], ["O", 0.507, 0.9955, 0.3434], ["La", 0.6309, 0.4912, 0.5907], ["O", 0.0544, 0.0992, 0.5019], ["La", 0.2427, 0.7504, 0.555], ["La", 0.2717, 0.4672, 0.6573], ["Zr", 0.0523, 0.8577, 0.7766], ["O", 0.3209, 0.2821, 0.849], ["O", 0.8288, 0.8004, 0.3256], ["La", 0.5293, 0.3458, 0.2289], ["O", 0.7116, 0.8464, 0.4513], ["La", 0.4341, 0.1533, 0.8244], ["O", 0.8177, 0.5288, 0.5103], ["La", 0.966, 0.1313, 0.5899], ["La", 0.7354, 0.9417, 0.3216], ["O", 0.1645, 0.7503, 0.7741], ["Zr", 0.2746, 0.7456, 0.838], ["La", 0.4199, 0.9789, 0.258], ["O", 0.4206, 0.7393, 0.4787], ["O", 0.8963, 0.5903, 0.2962], ["O", 0.7886, 0.4365, 0.652], ["O", 0.6343, 0.005, 0.5163], ["Zr", 0.0387, 0.2745, 0.3411], ["Zr", 0.5671, 0.0838, 0.5766], ["O", 0.6406, 0.7181, 0.7459], ["O", 0.3684, 0.1333, 0.2143], ["O", 0.428, 0.6964, 0.8406], ["La", 0.8633, 0.7615, 0.4961], ["Zr", 0.6476, 0.2151, 0.3537], ["O", 0.6042, 0.5325, 0.4097], ["O", 0.7919, 0.8852, 0.5669], ["O", 0.135, 0.5314, 0.8343], ["La", 0.3432, 0.1869, 0.6755], ["La", 0.7069, 0.548, 0.7308], ["H", 0.0059, 0.1431, 0.2452], ["H", 0.3151, 0.4293, 0.1977], ["H", 0.1417, 0.9342, 0.2577], ["H", 0.5926, 0.833, 0.2134], ["H", 0.7858, 0.0461, 0.9092], ["H", 0.6408, 0.1956, 0.9087], ["H", 0.8562, 0.6812, 0.8547], ["H", 0.2233, 0.7115, 0.9308]]}, "definitions": "The barrier for holes is the channel's valence edge less the insulator's, and that for electrons is the insulator's conduction edge less the channel's. By our own rule, the glass's valence edge passes over one filled level for every 20 anions, which in oxides usually puts it 0.2 to 0.7 eV under the highest, and with nitrogen can put it further. Its conduction edge passes over up to as many empty levels that are spread over fewer than ten atoms.", "notes_on_the_results": {"caveats": ["Half or more of this design's stacks partly crystallised, so its mean barriers aren't those of a wholly amorphous insulator."]}, "run_times": ["r²SCAN and HSE06 on the channel in our DFT code, 2 runs (3 to 12 atoms): 22 to 28 s each on 16 vCPUs (AMD EPYC, Intel Xeon).", "melt, quench and vibrations of the glass with PET-MAD, 6 runs (98 atoms): 1,840 to 1,894 s each on 4 vCPUs (AMD EPYC).", "r²SCAN relaxation of the glass in our DFT code, 6 runs (98 atoms): 285 to 915 s each on 16 vCPUs (AMD EPYC, Intel Xeon).", "levels of the glass in our DFT code, once with HSE06 and twice with dielectric-dependent PBE0, 6 runs (98 atoms): 290 to 583 s each on 16 vCPUs (AMD EPYC).", "melt and quench of the film with PET-MAD, 16 runs (118 atoms): 759 to 1,712 s each on 4 vCPUs (AMD EPYC, Intel Xeon).", "relaxation of the sheet on the film with PET-MAD and D3, 16 runs (154 atoms): 319 to 630 s each on 4 vCPUs (AMD EPYC, Intel Xeon).", "r²SCAN+rVV10 relaxation of the stack in our DFT code, 16 runs (154 atoms): 95 to 404 s each on 16 vCPUs (AMD EPYC, Intel Xeon)."]}